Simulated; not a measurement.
{"formula": "W2C", "space_group": "P-31m", "property": "vacancy", "of": {"defect": "C vacancy", "site": ["C", "2d", "1/3", "2/3", 0.5], "charge": 0}, "method": {"name": "r²SCAN supercell, relaxed in a fixed cell", "program": "dft", "known_error": "In 25 pure metals the vacancy's energy was 0.3 eV from the measured one on average and up to 1.1 eV off; no alloy or metallic compound was checked, and of magnetic compounds only two oxides, whose O vacancies were 0.3 and 0.9 eV too high."}, "notes": ["It is in a supercell of 72 atoms that repeats every 9.5 Å.", "In the compound the chemical potential of C is at most its element's, and wherever it is lower, the vacancy costs less by as much.", "An element's sites are numbered in the order in which the structure lists them.", "The values leave out spin–orbit coupling."], "caution": "The crystal's structure or ground state is in some doubt; see the notes after the results.", "structure": {"cell": {"a": 5.226, "c": 4.744}, "sites": [["W", "6k", 0.3321, 0, 0.2476], ["C", "1a", 0, 0, 0], ["C", "2d", "1/3", "2/3", 0.5]], "relaxed_in": "r²SCAN", "starting_structure": "a calculated one from the Open Quantum Materials Database"}, "values": {"formation_energy_with_its_atom_put_in_its_element_eV": 0.05, "the_same_with_no_atom_moved_eV": 0.42, "element_as": "graphite (space group P6_3/mmc)", "change_of_net_moment_muB": 0.0}, "ground_state": {"method": "r²SCAN", "program": "dft", "energy_above_hull_meV_per_atom": 127, "magnetic_order": "none"}, "notes_on_the_results": {"notes": ["Of the sites that DFT relaxed, the cheapest is C2.", "Relaxing moves the nearest atoms: 6 W by 0.09 Å inwards on average.", "The final run's finer k-points raised the vacancy's energy by 0.10 eV, which is included. A learned potential (PET-OMat) gave DFT its first guesses, and found no other low minimum by pushing the atoms around this vacancy. Also relaxed: C1, 0.12 eV higher (its largest move is W's 0.07 Å).", "The remaining notes are on the crystal's structure and ground state.", "Another structure of this formula, one from the Materials Project in space group Pbcn, lies 16 meV per atom below the crystal."]}, "run_times": {"this_property": ["The learned potential PET-OMat, relaxations of a supercell with a vacancy (71 atoms, 2 defect positions): 47 s on 16 vCPUs (AMD EPYC).", "r²SCAN relaxation in a fixed cell, 3 runs (3×3×3 k-mesh): from 41 s to 61 s (both of those: 71 atoms, 5 steps) on 16 vCPUs (AMD EPYC), summing to 2.6 min.", "r²SCAN single point, 8 runs (71 atoms): from 18 s (3×3×3 k-mesh) to 2.5 min (192 k-points) on 16 vCPUs (AMD EPYC), summing to 8.8 min.", "r²SCAN single point, 2 runs (9 atoms): 10 s (6×6×6 k-mesh) and 30 s (1,536 k-points) on 4 vCPUs (AMD EPYC).", "Together these used 3.3 vCPU-hours.", "Its runs, timed or not, include those on the perfect crystal, but not any shared ones behind its element's energy."]}}